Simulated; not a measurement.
{"formula": "AlP", "space_group": "F-43m", "property": "the elastic constants, and the bulk, shear and Young's moduli", "method": {"name": "small strains, starting from the crystal as relaxed in PBEsol", "program": "our DFT code", "run_in": "PBEsol", "as_run": ["Our DFT code strained the relaxed crystal, in PBEsol."], "in_general": "The cell is strained slightly along each independent direction, its atoms are relaxed, and the elastic constants are read from the stresses, in the ground state's own method and magnetic order. The moduli are Hill's means for a dense polycrystal at 0 K. They say how a perfect crystal gives at first, and nothing of when it yields or breaks. Our DFT code, VASP or ABINIT gives the forces and stresses, and our own scripts fit the constants to them. Outside our DFT code they also relax the atoms, and they correct VASP's stress for its cutoff."}, "notes": ["Our DFT code strained the relaxed crystal, in PBEsol."], "values": {"bulk_modulus_in_GPa": 87, "shear_modulus_in_GPa": 46, "Young's_modulus_in_GPa": 117}, "structure": {"cell": {"a": 5.471}, "sites": [["Al", "4a", 0, 0, 0], ["P", "4c", 0.25, 0.25, 0.25]], "relaxed_in": "PBEsol", "starting_structure": "a measured one from the Crystallography Open Database"}, "notes_on_the_results": {"notes": ["Elastic constants in GPa (atoms relaxed under strains of about 1%): C₁₁ = 128, C₁₂ = 66.2, C₄₄ = 59.4.", "A polycrystal, by Hill's mean: bulk modulus 86.7 GPa, shear modulus 45.7 GPa, Young's modulus 117 GPa, Poisson's ratio 0.28."]}, "run_times": {"this_calculation": ["Our DFT code, PBEsol relaxation in a fixed cell for the elastic constants, 2 runs (2 atoms, 432 k-points, 3 steps): 2 s each on 4 vCPUs (Intel Xeon)."]}}